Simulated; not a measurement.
{"formula": "Li3YBi2", "space_group": "P-3m1", "property": "Seebeck coefficient against doping and temperature", "of": {"carriers": "electrons"}, "method": {"name": "Boltzmann equation at a constant relaxation time, on r²SCAN's bands with spin–orbit coupling", "program": "The DFT code and BoltzTraP2 26.3.1", "known_error": "In our tests on six undoped semimetals at 300 K, it had the wrong sign in four, and missed the measured coefficients by 9 to 177 μV/K. In later tests with the DFT code on ScAs and WSi₂, whose bands overlap by over 1 eV, it had the right signs, and missed their small coefficients by up to 7 μV/K. Our only test on a doped crystal whose bands overlap by over 0.1 eV in r²SCAN was Cu₃SbSe₄, which is really a semiconductor, and there it missed measured coefficients by up to 340 μV/K."}, "notes": ["BoltzTraP2 interpolated the bands from 657 k-points that symmetry leaves distinct, and misses further points near the edges by about 1 meV.", "Each mass is that of one parabolic band with as many electrons and the same conductivity or Seebeck coefficient. Those are of the electrons alone, and count the undoped crystal's own among them.", "The values without an axis are for grains of all orientations side by side.", "While one sign of carrier conducts, the coefficient depends on how the relaxation time changes with energy, and not on its length. The second set of values has scattering in proportion to the density of states, which in doped crystals missed measurements by more, nearly always falling short, and sometimes had the wrong sign. Among undoped semimetals it had the measured sign in CoSi, NbP, NbAs, TaAs and ScAs, but on r²SCAN's bands not in Fe₂VAl.", "Doping only moves the Fermi level in the static crystal's bands, which is crude at 10²¹ per cm³. Phonon drag and polarons are left out, and whether the crystal can be so doped or so heated isn't calculated."], "caution": "Some of these results are doubtful; see the notes after them.", "values": {"net_doping_per_cm3": [1e+18, 1e+19, 1e+20, 1e+21], "seebeck_coefficient_microvolt_per_K": {"300 K": [-18, -19, -25, -41], "600 K": [-25, -26, -39, -70], "900 K": [-24, -26, -41, -87]}, "seebeck_coefficient_with_scattering_by_density_of_states_microvolt_per_K": {"300 K": [39, 37, 25, -1], "600 K": [67, 67, 63, 1], "900 K": [66, 67, 68, 20]}, "seebeck_coefficient_by_axis_microvolt_per_K": {"a": {"300 K": [-29, -30, -37, -50], "600 K": [-45, -47, -62, -84], "900 K": [-49, -51, -69, -105]}, "c": {"300 K": [2, 2, 1, 10], "600 K": [15, 14, 12, 15], "900 K": [30, 30, 27, 21]}}, "conductivity_over_relaxation_time_1e18_per_ohm_m_s": {"300 K": [28, 28, 30, 61], "600 K": [30, 31, 32, 62], "900 K": [35, 35, 37, 62]}, "conductivity_over_relaxation_time_by_axis_1e18_per_ohm_m_s": {"a": {"300 K": [26, 27, 30, 78], "600 K": [30, 30, 33, 78], "900 K": [36, 36, 39, 80]}, "c": {"300 K": [30, 30, 30, 28], "600 K": [31, 31, 30, 28], "900 K": [33, 33, 32, 28]}}, "undoped_seebeck_coefficient_microvolt_per_K": {"300 K": -18, "600 K": -25, "900 K": -24}, "undoped_seebeck_coefficient_with_scattering_by_density_of_states_microvolt_per_K": {"300 K": 39, "600 K": 67, "900 K": 66}, "undoped_seebeck_coefficient_by_axis_microvolt_per_K": {"a": {"300 K": -29, "600 K": -45, "900 K": -49}, "c": {"300 K": 2, "600 K": 15, "900 K": 30}}, "undoped_conductivity_over_relaxation_time_1e18_per_ohm_m_s": {"300 K": 28, "600 K": 30, "900 K": 35}, "undoped_conductivity_over_relaxation_time_by_axis_1e18_per_ohm_m_s": {"a": {"300 K": 26, "600 K": 30, "900 K": 36}, "c": {"300 K": 30, "600 K": 31, "900 K": 33}}, "undoped_carriers_of_each_sign_per_cm3": {"300 K": 1.5e+20, "600 K": 1.8e+20, "900 K": 2.2e+20}, "fermi_level_above_the_conduction_band_bottom_eV": {"300 K": [0.09, 0.09, 0.11, 0.26], "600 K": [0.07, 0.07, 0.1, 0.25], "900 K": [0.04, 0.04, 0.07, 0.23]}, "conductivity_mass_in_electron_masses": {"300 K": [0.41, 0.41, 0.43, 0.54], "600 K": [0.45, 0.45, 0.47, 0.55], "900 K": [0.5, 0.5, 0.51, 0.57]}, "seebeck_mass_in_electron_masses": {"300 K": [1.1, 1.1, 1.1, 1.8], "600 K": [1.3, 1.3, 1.3, 1.7], "900 K": [1.4, 1.4, 1.5, 1.6]}, "highest_power_factor_over_relaxation_time_1e10_W_per_m_K2_s": {"300 K": 10, "600 K": 30, "900 K": 47}, "doping_at_that_power_factor_per_cm3": {"300 K": 1e+21, "600 K": 1e+21, "900 K": 1e+21}, "seebeck_coefficient_at_that_power_factor_microvolt_per_K": {"300 K": -41, "600 K": -70, "900 K": -87}, "overlap_of_these_bands_eV": 0.51}, "structure": {"cell": {"a": 4.633, "c": 7.323}, "sites": [["Li", "1a", 0, 0, 0], ["Li", "2d", "1/3", "2/3", 0.1478], ["Y", "1b", 0, 0, 0.5], ["Bi", "2d", "1/3", "2/3", 0.7472]], "relaxed_in": "r²SCAN", "starting_structure": "a calculated one from the Materials Project"}, "ground_state": {"method": "r²SCAN", "program": "dft", "energy_above_hull_meV_per_atom": 0, "magnetic_order": "none"}, "notes_on_the_results": {"notes": ["The undoped crystal's own electrons and holes change the coefficient by 10 μV/K or more up to 10²¹ per cm³ at 300 K, up to 10²¹ at 600 K and up to 10²¹ at 900 K, and the second set's often at heavier doping and lower temperature too. Those values hang on the overlap, and on giving electrons and holes the same relaxation time. r²SCAN can close a real gap. HSE06 gives these bands no gap.", "The bands have an overlap of 0.51 eV, against a gap or overlap of under 0.05 eV without spin–orbit coupling. A narrow gap or an overlap can change much with the method, and these results with it.", "Within 0.3 eV of their bottom, the conduction bands have minima at L (3 valleys). Valleys with a barrier of under 15 meV between them count as one.", "If the real crystal has a gap, even HSE06 may leave it too narrow or closed, since the structure was relaxed without one, which can move the bonds that set it.", "The undoped values hang on the overlap, and the coefficient above all on the assumption that electrons and holes have the same relaxation time. At 300, 600 and 900 K the two sets disagree even in its sign, so the bands alone don't settle it.", "The highest power factor is sought among the dopings of 10¹⁷ to 10²¹ per cm³ that give the coefficient the carriers' own sign, and leave the Fermi level within 0.5 eV of the overlap. At 300, 600 and 900 K it is still rising at one of those limits. At 300, 600 and 900 K its coefficient is under 100 μV/K in size, so the carriers' own conduction of heat would leave a poor thermoelectric.", "The remaining notes are on the crystal's structure and ground state.", "The ground state's bands, in r²SCAN, touch or overlap only slightly, and that functional can close a real gap.", "Spin–orbit coupling takes the ground state's density of states at the Fermi level from 0.02 to 0.07 per eV per atom."]}, "run_times": {"this_property": ["r²SCAN+SOC single point with band energies, 4 runs (6 atoms, 450 k-points): from 8 s (bands at 40 k-points) to 17 s (bands at 169 k-points) on 16 vCPUs (AMD EPYC), summing to 59 s.", "BoltzTraP2, band interpolation and Boltzmann transport (6 atoms, 5 bands, 657 irreducible k-points): 29 s on 4 vCPUs (Intel Xeon).", "BoltzTraP2, band interpolation and search for valleys (6 atoms, 5 bands, 657 irreducible k-points): 35 s on 4 vCPUs (Intel Xeon).", "Together these used 20 vCPU-minutes."]}}